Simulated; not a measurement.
{"formula": "ScAl3C3", "space_group": "P6_3/mmc", "property": "point defect", "of": {"defect": "Co on Sc's site"}, "method": {"name": "r²SCAN supercell at one k-point, searched from several starting structures in PBEsol, corrected for its size, and set against HSE06's band edges", "program": "VASP 6.6.1, with our DFT code for the band edges and the permittivity, and pydefect 0.10.1 for the correction", "known_error": "Twenty-nine levels of Ti to Cu, nearly all in tetrahedral semiconductors, were 0.2 eV from measured ones on average, but both in gaps of over 3.5 eV were 0.8 too high; formation energies were 0.5 eV off for Schottky and Frenkel pairs, nearly all in halides, and a like calculation of neutral oxygen vacancies was 0.8 eV off."}, "notes": ["Charges from +2 to −2 were calculated, in a supercell of 126 atoms whose images lie 10.0 Å apart. There, at one mean-value k-point, away from Γ, VASP relaxed 27 defect structures with PBEsol, and then, with r²SCAN, the best at each charge that the defect held. A relaxation stops, often at its first step in the second functional, once it is predicted to gain under 4 meV more in the first or 8 meV in the second, and that gain is counted. One that runs out of steps may have up to 50 meV left. The size correction (after Kumagai and Oba) uses a static permittivity of 22 to over 200 by axis.", "An electron that might trap itself beside it wasn't sought. Only the nearest neighbours are listed, so longer bonds may be left out.", "The remaining notes are on the crystal's structure and ground state.", "In an intermetallic compound, boride, carbide or silicide of a transition metal, the gap in r²SCAN can be too wide as well as too narrow."], "caution": "Some of these results are doubtful; see the notes after them.", "structure": {"cell": {"a": 3.346, "c": 16.722}, "sites": [["Sc", "2a", 0, 0, 0], ["Al", "2c", "1/3", "2/3", 0.25], ["Al", "4f", "1/3", "2/3", 0.6295], ["C", "2d", "1/3", "2/3", 0.75], ["C", "4f", "1/3", "2/3", 0.0869]], "relaxed_in": "r²SCAN", "starting_structure": "a measured one from the Crystallography Open Database"}, "values": {"host_band_gap_eV": 0.74, "stable_charges": [0, -1, -2], "further_charges_may_be_stable": true, "transition_levels": [{"charges": "0/-1", "above_valence_band_eV": null, "below_conduction_band_eV": null}, {"charges": "-1/-2", "above_valence_band_eV": 0.33, "below_conduction_band_eV": 0.41}], "formation_energy_with_fermi_level_at_valence_band_top_eV": {"0": null, "-1": 3.33, "-2": 3.66}, "formation_energy_with_fermi_level_in_mid_gap_eV": 2.91, "growth_for_these_energies": {"favours_the_defect": "most", "chemical_potentials_from_elements_at_0_K_eV": {"Co": -0.69, "Sc": -2.28}, "in_equilibrium_with": ["elemental C", "solid Al₄C₃ from the Materials Project", "solid CoAl from the Materials Project"]}, "unpaired_electrons": {"-1": 3, "-2": 2}, "capture_of_a_carrier": {"charge_before": -1, "captures": "electron", "zero_phonon_line_eV": 0.41, "relaxation_energy_eV": 0.4, "mean_phonon_energy_meV": 61, "huang_rhys_factor": null, "classical_barrier_to_nonradiative_capture_eV": 0.0, "emission_peak_if_radiative_eV": null, "emission_width_at_300_K_eV": null}}, "ground_state": {"method": "r²SCAN", "program": "our DFT code", "energy_above_hull_meV_per_atom": 0, "magnetic_order": "none"}, "notes_on_the_results": {"notes": ["Aligned by the mean electrostatic potential, HSE06's valence-band top lies 0.35 eV below r²SCAN's, and its conduction-band bottom 0.10 eV above r²SCAN's, whose gap is 0.29 eV with the supercell's settings. Unless it is said below, a deep level stays put while those edges move, so its depth changes by that edge's shift.", "The level (0/−1) isn't given: a further hole may well be held like the one before it, but this method can't show how deeply. It isn't known whether the defect can turn positive.", "At a charge of −1, with three unpaired electrons and 86% of the atoms' spin on one Co, it has 6 C at 2.38 to 2.55 Å and 6 Al at 2.82 to 2.86 Å, where Sc had 6 C at 2.42 Å and 6 Al at 2.90 Å. At a charge of −2, with two unpaired electrons and 88% of the atoms' spin on one Co, it has 6 C at 2.36 to 2.70 Å and 6 Al at 2.68 to 2.96 Å, where Sc had 6 C at 2.42 Å and 6 Al at 2.90 Å.", "At a charge of −1 the defect can capture an electron from the conduction-band bottom, which frees 0.41 eV. The atoms then move, by 4.0 amu^½ Å in mass-weighted distance, and give 0.40 eV to phonons, so the emission peaks at 0.02 eV. Of that relaxation, 0.14 eV is the correction for the cell's size, mostly for the ions' polarisation beyond it. The motion and its forces are only those within the cell. By the forces that set off that motion, the phonons' mean energy is 61 meV, and so the Huang–Rhys factor is 6.5. That makes the band 0.37 eV wide at half its height in the cold, and 0.40 eV at 300 K. The two states' parabolas cross 0.00 eV up, which is the classical barrier to capture without light. Any error in HSE06's gap passes into these energies. Stiff modes rule the phonons' mean energy, and far softer ones the atoms' motion, so that Huang–Rhys factor can't be trusted. This isn't the light of a transition within Co's own d or f shells, which wasn't calculated. By these energies so much of what the capture frees goes to phonons that it would hardly give light, so its peak and width are only for information. In our tests in GaN, this method's emission peaks were 0.15 to 0.9 eV too low.", "At a charge of −2 at least one starting structure didn't settle, or rearranged the whole cell, and is left out. Where Co has a partly filled d or f shell, its levels are less sure, since r²SCAN misplaces such a shell.", "These further numbers aren't settled. By r²SCAN's own states, at +2, +1, 0, −1 and −2, (0/−1) lies 0.02 eV inside the valence band.", "These numbers aren't settled, and are only for information. With the Fermi level at the valence-band top, the formation energy came out at 3.33 eV or less at a charge of 0. A bound isn't a run's energy, but that of the next charge with a weakly bound carrier added.", "With the Fermi level at the valence-band top, the formation energy is 5.43 eV at a charge of +2 and 3.67 eV at +1. By these runs those charges are never stable, and in a larger cell the defect may not keep them."]}, "run_times": {"this_property": ["Our DFT code, r²SCAN single point (14 atoms, 98 k-points): 6 s on 4 vCPUs (AMD EPYC).", "Our DFT code, HSE06 single point (14 atoms, 128 k-points): 22 s on 16 vCPUs (AMD EPYC).", "Our DFT code, r²SCAN single point with band energies (14 atoms, 162 k-points, bands at 4 k-points): 6 s on 4 vCPUs (AMD EPYC).", "Our DFT code, r²SCAN DFPT Γ-point phonons, permittivity and Born charges with their ground state (14 atoms, 128 k-points, 363-point k-mesh for the density and further k-points of its own for the field's response): 25 s on 16 vCPUs (AMD EPYC).", "Our DFT code, r²SCAN DFPT Γ-point phonons with their ground state (14 atoms, 507 k-points): 32 s on 16 vCPUs (AMD EPYC).", "pydefect, finite-size charge corrections, 32 runs: 3 to 14 s each on 4 vCPUs, summing to 2.5 min.", "Its runs, timed or not, include those on the perfect crystal, and any on an element, but not those behind its hull of competing phases."]}}